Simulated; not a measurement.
{"formula": "ZnVO3", "space_group": "P-1", "property": "orbital make-up of the electronic states", "method": {"name": "r²SCAN+U (U = 1 eV on V), with Löwdin's projections of the states", "program": "our DFT code", "known_error": "In our tests on eleven compounds of Cr to Ni, VASP's U, which acts on other orbitals than our DFT code's, gave the d states 1 to 9 points more of the valence edge, in one made the lowest empty state another band's, and moved the d states' centre up by up to 0.4 eV and the anion's p down by up to 0.6 in the five where those were compared, while another choice of orbitals often changes a share by 10 to 60% of itself."}, "notes": ["Our DFT code projects the states on free atoms' orbitals, made orthogonal by Löwdin's method, and our own script averages over energy, so counts and shares are approximate.", "A shell's centre is the mean energy of the middle 80% of its filled states, over all its element's atoms, and its marks are the means around their 10% and 90% points. Its count includes its share of the bonds, so a formally empty shell has one too.", "What a shell has below the lowest energy that is counted, as in the 2s bands of N, O and F, is left out, so its count can be short.", "In our tests against measurement (in arXiv:1505.05245 and arXiv:2007.11150), r²SCAN put the d states of Zn and Cd 1.6 to 3.2 eV too high.", "Energies are from the valence-band top, and states are counted down to −12 eV, or −17 for Zn 3d. A shell may have gaps between its marks, so its centre is a mean and needn't be a level. Weight in a distant band can pull a mark far out, and the centre too.", "The U lowers the filled states of the shell that it acts on and raises the empty ones, so these figures depend on its size.", "The shares of the highest filled and the lowest empty state are means over any states that are degenerate with them. Those within 0.3 eV can differ, since a flatter band nearby can outweigh that state.", "The rest of the states lies in shells that aren't named, such as most elements' outer s, or in no orbital, as between the atoms. Most metals' empty p shells aren't projected on, so their neighbours' counts and shares take in part of that weight.", "The remaining notes are on the crystal's structure and ground state.", "r²SCAN+U can choose the wrong magnetic order, or give one to a crystal that really has none.", "A U can give moments to a compound with one d electron that really has none, as it does the metal SrVO₃, and VO₂, whose ions really pair."], "caution": "The crystal's structure or ground state is in some doubt; see the notes after the results.", "structure": {"cell": {"a": 5.367, "b": 5.481, "c": 5.736, "alpha": 66.36, "beta": 65.74, "gamma": 68.37}, "sites": [["Zn", "2i", 0.0652, 0.4159, 0.2486], ["V", "2i", 0.2453, 0.9093, 0.1002], ["O", "2i", 0.0494, 0.7724, 0.956], ["O", "2i", 0.1964, 0.6537, 0.3959], ["O", "2i", 0.4051, 0.1369, 0.1559]], "relaxed_in": "r²SCAN+U (U = 1 eV on V)", "starting_structure": "a calculated one from the Alexandria database"}, "values": {"filled_shells": {"Zn 3d": {"electrons_per_atom": 9.9, "centre_eV": -6.07, "lower_mark_eV": -7.0, "upper_mark_eV": -3.7}, "V 3d": {"electrons_per_atom": 3.0, "centre_eV": -3.69, "lower_mark_eV": -6.6, "upper_mark_eV": -0.2}, "O 2p": {"electrons_per_atom": 5.0, "centre_eV": -4.18, "lower_mark_eV": -6.8, "upper_mark_eV": -2.3}}, "shares_within_0.3_eV_of_the_valence_band_top_percent": {"V 3d": 75, "O 2p": 22, "the rest": 2}, "shares_within_0.3_eV_of_the_conduction_band_bottom_percent": {"V 3d": 78, "O 2p": 16, "the rest": 6}, "shares_of_the_highest_filled_state_percent": {"V 3d": 72, "O 2p": 26, "Zn 3d": 1, "the rest": 2}, "shares_of_the_lowest_empty_state_percent": {"V 3d": 80, "O 2p": 13, "the rest": 7}, "other_spins_edge_below_the_valence_band_top_eV": 1.87, "other_spins_edge_above_the_conduction_band_bottom_eV": 0.62, "top_and_bottom_have_opposite_spins": false}, "ground_state": {"method": "r²SCAN+U", "program": "our DFT code", "energy_above_hull_meV_per_atom": 104, "magnetic_order": "ferromagnetic", "kind_of_order_is_decided_in_this_method": false}, "notes_on_the_results": {"notes": ["The remaining notes are on the crystal's structure and ground state.", "Another structure of this formula, one built by analogy with a form of MgVO₃, in space group Cmcm, lies 99 meV per atom below the crystal.", "The magnetic order is undecided, since the lowest states are too close to rank with confidence.", "The gap depends on the order: in r²SCAN+U and on the same k-points, another state, with opposed spins and no net moment, has a gap that is 0.26 eV wider.", "The electrons with a U may settle in several states, and this is the lowest that a search found in this cell."]}, "run_times": {"this_property": ["Our DFT code, r²SCAN+U single point with density of states (10 atoms, 150 k-points, 1,584-point k-mesh for the density of states, spin-polarised): 44 s on 16 vCPUs (AMD EPYC)."]}}